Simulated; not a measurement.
{"material": "amorphous Ge₀.₉Ti₀.₁O₂ on monolayer WS₂", "family": "amorphous insulators on monolayer channels", "design": {"channel": "WS2", "host": "Ge", "guest": "Ti", "share": 0.1, "nitrogen": 0}, "what": "one periodic stack of amorphous Ge₀.₉Ti₀.₁O₂ and monolayer WS₂, with two interfaces", "formula": "Ti4W12Ge37H8O86S24", "method": "A stack is periodic, with one perfect trigonal prismatic sheet of 12 formula units between the two faces of a film of the insulator. The film was melted and quenched alone by the learned potential PET-MAD, with every mass set to 25 u, and four hydrogens on each face, which extra anions balance (two H₂O in an oxide). Restraints kept it within 21 Å, the anions apart, and each hydrogen on an anion near its face. That potential, with D3's dispersion, laid the sheet on the film and set the stack's height. Then r²SCAN+rVV10 relaxed its atoms for up to about eight steps at Γ, and r²SCAN at one other k-point lined up the sheet and the film's middle by the potentials at their atoms. The insulator's edges are medians over 6 cells of the glass alone, which PET-MAD quenched and r²SCAN relaxed. They are from PBE0 with 1/ε∞ of exact exchange, in one snapshot of PET-MAD's zero-point and 300 K vibrations. The sheet is cut from the 2H crystal, as r²SCAN+rVV10 relaxes that. Its edges are the free sheet's in HSE06, each moved as spin–orbit coupling moves r²SCAN's. The code is our DFT code, but for the crystal, the spin–orbit shifts and the glass's ε∞, which are VASP's.", "check_against_measurements": {"summary": "This method failed its check, against 20 barriers for holes by photoemission on MoS₂ and WS₂ of one or more layers. A change of insulator was 1.31 eV off (root mean square), where 0.5 was allowed and predicting no change gives 1.28. The values were 1.0 eV off, and the worst, one each of TiO₂ and ZnO, 2.5 eV. Three changes of channel on silica were 0.95 eV off, against 0.57. Six conduction edges by internal photoemission were from 0.4 eV too low to 1.4 eV too high. These figures are from before hydrogen was tethered to the anions in the melt. The channel's gap, which the barrier for electrons subtracts, is unchecked, as are the density, the permittivity and the bonds.", "properties": {}}, "caveats": ["The barriers rest on the dipoles of the film's faces, which the potential and the assumed amount of hydrogen set, and the standard errors leave that out. The potential feels no long-range field, and nothing keeps a film unpolarised. So a stack's barriers are for the film's middle, between faces whose own can differ by 2 eV. An insulator that is grown on a sheet may meet it quite differently, and its screening of the sheet's gap isn't included.", "A stack has a gap if r²SCAN gives it over 0.3 eV at its one k-point. The others are averaged in, and the mean is unsound if they are the majority.", "By our own rule, a cell is partly crystallised if its cations' strongest Bragg peak is over half a perfect crystal's. Glassy ones have 0.15 to 0.4 of it, and some lie between.", "The hybrid's gaps of these glasses can miss those of real films by about 2 eV either way. Silica's is 9.9 eV against a measured 8.9 (Afanas'ev and Stesmans, 2000).", "The quick quench leaves defects in some films, such as molecules of water, or silicon with under four anions."], "this_stack": {"electron_barrier_ev": 0.226, "hole_barrier_ev": 4.429, "r2scan_gap_at_one_k_point_ev": 1.308}, "mean_of_all_stacks": {"electron_barrier_ev": 0.272, "hole_barrier_ev": 4.384, "percent_with_a_gap": 100.0}, "partly_crystallised": false, "strongest_bragg_peak_of_the_cations": 0.174, "closest_pair_across_without_hydrogen": {"atoms": "S–O", "angstrom": 2.94}, "hydrogens_on_no_anion": 0, "oxygens_with_two_or_more_hydrogens": 1, "quench_ps": 15.0, "structure_from_learned_potential": {"lattice_angstrom": [[10.97, 0.0, 0.0], [-5.485, 9.5, 0.0], [0.0, 0.0, 27.221]], "sites_fractional": [["W", 0.1857, 0.6798, 0.0577], ["S", 0.8526, 0.3467, 0.0008], ["S", 0.8529, 0.3463, 0.1156], ["W", 0.3534, 0.0139, 0.058], ["S", 0.0183, 0.6791, 0.0006], ["S", 0.0202, 0.6809, 0.1151], ["W", 0.1859, 0.1798, 0.0579], ["S", 0.8529, 0.8461, 0.0013], ["S", 0.8532, 0.8475, 0.1156], ["W", 0.3524, 0.5135, 0.0581], ["S", 0.0199, 0.1801, 0.0], ["S", 0.0193, 0.1803, 0.1152], ["W", 0.5202, 0.8467, 0.0578], ["S", 0.1865, 0.5136, 0.0002], ["S", 0.1844, 0.5127, 0.1145], ["W", 0.5195, 0.3463, 0.0585], ["S", 0.1869, 0.0135, 0.0006], ["S", 0.187, 0.0138, 0.1154], ["W", 0.6858, 0.6801, 0.0588], ["S", 0.354, 0.3474, 0.0009], ["S", 0.3526, 0.3472, 0.1155], ["W", 0.8533, 0.0138, 0.0576], ["S", 0.52, 0.6797, 0.0009], ["S", 0.5185, 0.6804, 0.1156], ["W", 0.6868, 0.1799, 0.058], ["S", 0.3534, 0.847, 0.0005], ["S", 0.3535, 0.8469, 0.1148], ["W", 0.8531, 0.513, 0.0584], ["S", 0.5203, 0.1808, 0.0008], ["S", 0.52, 0.1798, 0.1154], ["W", 0.0201, 0.847, 0.0581], ["S", 0.686, 0.5136, 0.0021], ["S", 0.6863, 0.5132, 0.116], ["W", 0.0189, 0.346, 0.0576], ["S", 0.6861, 0.0136, 0.0002], ["S", 0.6871, 0.0131, 0.1147], ["O", 0.2315, 0.4617, 0.6895], ["O", 0.9948, 0.1219, 0.8303], ["O", 0.7356, 0.082, 0.6748], ["O", 0.2596, 0.8593, 0.2281], ["O", 0.3737, 0.3059, 0.2941], ["O", 0.5233, 0.2674, 0.3772], ["O", 0.9794, 0.2391, 0.4359], ["Ge", 0.5432, 0.6904, 0.6982], ["Ge", 0.6818, 0.5141, 0.6759], ["O", 0.8295, 0.4667, 0.8179], ["O", 0.6075, 0.3388, 0.475], ["O", 0.9096, 0.9596, 0.4769], ["O", 0.4909, 0.2767, 0.746], ["O", 0.5931, 0.0558, 0.2109], ["Ge", 0.7863, 0.3274, 0.5578], ["O", 0.8859, 0.3107, 0.6056], ["Ge", 0.3977, 0.5389, 0.8075], ["Ge", 0.23, 0.3056, 0.6682], ["O", 0.6463, 0.7825, 0.5331], ["O", 0.4568, 0.0525, 0.6825], ["O", 0.0402, 0.912, 0.3931], ["Ge", 0.9004, 0.6625, 0.5837], ["O", 0.4112, 0.7331, 0.4366], ["O", 0.5006, 0.53, 0.4545], ["Ge", 0.1299, 0.4154, 0.7444], ["O", 0.6791, 0.9769, 0.4546], ["O", 0.3436, 0.4874, 0.36], ["O", 0.537, 0.2161, 0.8385], ["O", 0.9198, 0.7039, 0.4656], ["Ge", 0.8227, 0.9043, 0.5345], ["Ge", 0.4204, 0.251, 0.8042], ["Ge", 0.8692, 0.4652, 0.7553], ["O", 0.7435, 0.332, 0.247], ["Ge", 0.8046, 0.1115, 0.4178], ["Ge", 0.4556, 0.4785, 0.3172], ["Ge", 0.6913, 0.6663, 0.2798], ["O", 0.0492, 0.1998, 0.6474], ["O", 0.3606, 0.5909, 0.533], ["O", 0.2104, 0.4393, 0.453], ["Ge", 0.0129, 0.8874, 0.4562], ["O", 0.7983, 0.2163, 0.8626], ["Ge", 0.0239, 0.3571, 0.488], ["Ge", 0.4523, 0.0919, 0.3555], ["O", 0.5309, 0.688, 0.6313], ["O", 0.5365, 0.9422, 0.6005], ["O", 0.9983, 0.9607, 0.7501], ["Ge", 0.5518, 0.9703, 0.6641], ["Ge", 0.4644, 0.214, 0.6861], ["O", 0.1996, 0.2662, 0.7418], ["Ti", 0.152, 0.937, 0.5598], ["O", 0.8299, 0.1334, 0.275], ["O", 0.7108, 0.6762, 0.9052], ["O", 0.5537, 0.0826, 0.308], ["O", 0.8407, 0.2724, 0.5055], ["O", 0.5725, 0.5034, 0.5535], ["O", 0.3043, 0.1931, 0.6656], ["Ge", 0.2357, 0.2671, 0.5581], ["Ti", 0.8501, 0.7815, 0.7532], ["O", 0.5318, 0.516, 0.6927], ["O", 0.1243, 0.09, 0.5707], ["O", 0.7521, 0.7525, 0.8075], ["O", 0.4923, 0.824, 0.7002], ["O", 0.8355, 0.0421, 0.5706], ["O", 0.0336, 0.041, 0.302], ["O", 0.4778, 0.6605, 0.8567], ["Ge", 0.4889, 0.034, 0.5602], ["O", 0.0483, 0.5295, 0.4872], ["Ge", 0.9748, 0.5914, 0.4435], ["O", 0.245, 0.1121, 0.8104], ["O", 0.1045, 0.6639, 0.3975], ["O", 0.7254, 0.0375, 0.7788], ["Ge", 0.6681, 0.323, 0.4172], ["O", 0.4281, 0.9711, 0.4014], ["Ge", 0.1966, 0.6797, 0.2409], ["O", 0.9144, 0.8214, 0.5576], ["Ge", 0.7159, 0.3171, 0.8543], ["O", 0.8086, 0.5755, 0.7275], ["O", 0.7888, 0.6157, 0.2421], ["O", 0.4452, 0.9519, 0.5034], ["O", 0.2125, 0.6688, 0.3046], ["Ge", 0.3803, 0.5866, 0.4699], ["O", 0.6066, 0.2154, 0.5632], ["O", 0.3314, 0.0207, 0.5791], ["Ti", 0.1758, 0.3618, 0.3882], ["O", 0.7482, 0.2939, 0.7367], ["O", 0.8312, 0.4691, 0.4093], ["O", 0.7281, 0.9355, 0.8744], ["Ge", 0.7944, 0.1628, 0.7312], ["O", 0.3028, 0.6281, 0.2108], ["Ge", 0.8611, 0.0128, 0.3072], ["O", 0.1613, 0.9397, 0.4928], ["Ti", 0.5184, 0.6341, 0.5706], ["O", 0.6368, 0.5641, 0.3352], ["O", 0.0841, 0.2977, 0.542], ["O", 0.7949, 0.639, 0.634], ["O", 0.7085, 0.1923, 0.4006], ["Ge", 0.4968, 0.9143, 0.4483], ["Ge", 0.1024, 0.12, 0.7812], ["Ge", 0.1396, 0.049, 0.352], ["O", 0.9153, 0.5431, 0.3174], ["O", 0.0605, 0.4031, 0.3527], ["O", 0.3089, 0.3832, 0.6067], ["Ge", 0.8174, 0.0813, 0.8349], ["O", 0.6199, 0.342, 0.6558], ["O", 0.0433, 0.5215, 0.7413], ["O", 0.7556, 0.8462, 0.2812], ["O", 0.475, 0.647, 0.7585], ["Ge", 0.5136, 0.4165, 0.4976], ["O", 0.5082, 0.5905, 0.2632], ["O", 0.8312, 0.5036, 0.5518], ["O", 0.733, 0.7813, 0.7088], ["O", 0.9711, 0.2481, 0.7461], ["Ge", 0.6607, 0.7572, 0.8598], ["Ge", 0.6834, 0.1547, 0.2625], ["Ge", 0.8651, 0.5105, 0.2562], ["O", 0.1859, 0.2052, 0.3828], ["O", 0.0828, 0.7562, 0.5892], ["O", 0.8296, 0.0224, 0.3693], ["O", 0.0199, 0.5685, 0.2213], ["Ge", 0.9578, 0.2017, 0.5963], ["O", 0.7245, 0.3982, 0.9106], ["O", 0.2152, 0.4727, 0.8023], ["O", 0.4394, 0.4098, 0.8257], ["O", 0.0, 0.7434, 0.7964], ["Ge", 0.0714, 0.5674, 0.3435], ["O", 0.3363, 0.2825, 0.5071], ["O", 0.2816, 0.0315, 0.3314], ["H", 0.3815, 0.3095, 0.2588], ["H", 0.3763, 0.6297, 0.2315], ["H", 0.4945, 0.9936, 0.2187], ["H", 0.2495, 0.9051, 0.257], ["H", 0.7123, 0.479, 0.9054], ["H", 0.1001, 0.8057, 0.7988], ["H", 0.7803, 0.7458, 0.927], ["H", 0.9698, 0.6716, 0.8217]]}, "structure_after_r2scan": {"lattice_angstrom": [[10.97, 0.0, 0.0], [-5.485, 9.5, 0.0], [0.0, 0.0, 27.221]], "sites_fractional": [["W", 0.2001, 0.6824, 0.0593], ["S", 0.8667, 0.3493, 0.002], ["S", 0.8666, 0.3484, 0.1174], ["W", 0.3668, 0.0161, 0.0594], ["S", 0.0328, 0.6818, 0.0018], ["S", 0.0342, 0.6835, 0.117], ["W", 0.2001, 0.1825, 0.0593], ["S", 0.8665, 0.8487, 0.0023], ["S", 0.8675, 0.8503, 0.1172], ["W", 0.3664, 0.5159, 0.0596], ["S", 0.0337, 0.1827, 0.0014], ["S", 0.0333, 0.1823, 0.1169], ["W", 0.5336, 0.8493, 0.0595], ["S", 0.2001, 0.5157, 0.0016], ["S", 0.1982, 0.5144, 0.1165], ["W", 0.5331, 0.349, 0.0597], ["S", 0.2003, 0.016, 0.0017], ["S", 0.2002, 0.0162, 0.1171], ["W", 0.6995, 0.6826, 0.0602], ["S", 0.3672, 0.3496, 0.0018], ["S", 0.3661, 0.349, 0.1173], ["W", 0.867, 0.0163, 0.0591], ["S", 0.5334, 0.6826, 0.0022], ["S", 0.5326, 0.6826, 0.1176], ["W", 0.6999, 0.1824, 0.0595], ["S", 0.3671, 0.8493, 0.0017], ["S", 0.367, 0.8496, 0.1169], ["W", 0.8669, 0.5156, 0.0599], ["S", 0.5332, 0.1827, 0.0019], ["S", 0.5332, 0.1826, 0.1171], ["W", 0.034, 0.8494, 0.0594], ["S", 0.7001, 0.5166, 0.0031], ["S", 0.6999, 0.5154, 0.1177], ["W", 0.0329, 0.3486, 0.0592], ["S", 0.6997, 0.016, 0.0015], ["S", 0.7015, 0.0158, 0.1166], ["O", 0.2223, 0.4567, 0.689], ["O", 0.9881, 0.1133, 0.8266], ["O", 0.7374, 0.0849, 0.6705], ["O", 0.2589, 0.8693, 0.2318], ["O", 0.3721, 0.3056, 0.295], ["O", 0.521, 0.2671, 0.3786], ["O", 0.9754, 0.2383, 0.4361], ["Ge", 0.5376, 0.6898, 0.6984], ["Ge", 0.674, 0.5137, 0.675], ["O", 0.814, 0.46, 0.816], ["O", 0.6061, 0.3404, 0.4754], ["O", 0.9024, 0.9571, 0.4758], ["O", 0.4859, 0.2619, 0.7434], ["O", 0.607, 0.0677, 0.212], ["Ge", 0.7799, 0.3271, 0.5563], ["O", 0.8825, 0.3129, 0.6036], ["Ge", 0.3931, 0.534, 0.8057], ["Ge", 0.2204, 0.2981, 0.669], ["O", 0.6385, 0.7792, 0.5319], ["O", 0.455, 0.0519, 0.6755], ["O", 0.0363, 0.9096, 0.393], ["Ge", 0.8909, 0.6616, 0.5825], ["O", 0.4103, 0.7323, 0.4364], ["O", 0.4942, 0.5258, 0.4545], ["Ge", 0.1235, 0.4215, 0.7435], ["O", 0.6748, 0.9771, 0.4557], ["O", 0.3428, 0.487, 0.3599], ["O", 0.5297, 0.2093, 0.8368], ["O", 0.9135, 0.7016, 0.4659], ["Ge", 0.8146, 0.903, 0.5332], ["Ge", 0.4162, 0.245, 0.8015], ["Ge", 0.8613, 0.4638, 0.7545], ["O", 0.7465, 0.3429, 0.254], ["Ge", 0.8015, 0.1103, 0.4185], ["Ge", 0.4562, 0.4788, 0.3171], ["Ge", 0.6915, 0.6705, 0.2808], ["O", 0.0398, 0.1947, 0.6465], ["O", 0.3538, 0.5885, 0.5328], ["O", 0.2066, 0.4394, 0.4528], ["Ge", 0.0063, 0.8849, 0.4558], ["O", 0.7984, 0.2151, 0.8568], ["Ge", 0.0198, 0.3563, 0.4879], ["Ge", 0.4507, 0.0931, 0.3555], ["O", 0.5238, 0.6829, 0.6314], ["O", 0.5335, 0.9378, 0.5972], ["O", 0.9949, 0.9516, 0.7481], ["Ge", 0.5531, 0.9712, 0.6607], ["Ge", 0.4592, 0.211, 0.6824], ["O", 0.196, 0.2517, 0.7376], ["Ti", 0.1462, 0.9351, 0.5596], ["O", 0.8341, 0.143, 0.279], ["O", 0.7111, 0.6763, 0.9036], ["O", 0.5504, 0.0857, 0.3074], ["O", 0.8349, 0.2736, 0.5038], ["O", 0.5646, 0.5005, 0.5535], ["O", 0.3013, 0.1913, 0.6607], ["Ge", 0.2296, 0.2643, 0.5585], ["Ti", 0.8429, 0.7757, 0.7522], ["O", 0.5246, 0.5135, 0.6942], ["O", 0.1165, 0.0865, 0.5701], ["O", 0.7404, 0.7449, 0.8054], ["O", 0.4939, 0.8286, 0.6982], ["O", 0.8275, 0.0421, 0.5684], ["O", 0.0298, 0.0393, 0.3027], ["O", 0.4716, 0.6522, 0.8554], ["Ge", 0.4833, 0.0315, 0.5588], ["O", 0.046, 0.5294, 0.4893], ["Ge", 0.9734, 0.5914, 0.4451], ["O", 0.2406, 0.1096, 0.8096], ["O", 0.1076, 0.668, 0.4011], ["O", 0.7236, 0.0353, 0.7737], ["Ge", 0.6674, 0.3223, 0.4179], ["O", 0.4249, 0.9668, 0.3996], ["Ge", 0.2031, 0.6914, 0.2437], ["O", 0.9057, 0.8203, 0.5567], ["Ge", 0.7083, 0.309, 0.8531], ["O", 0.8031, 0.574, 0.7256], ["O", 0.7955, 0.6263, 0.2443], ["O", 0.438, 0.9536, 0.5014], ["O", 0.2214, 0.6786, 0.3077], ["Ge", 0.3764, 0.5854, 0.4699], ["O", 0.6006, 0.2127, 0.5624], ["O", 0.3262, 0.0186, 0.5777], ["Ti", 0.1749, 0.3644, 0.3877], ["O", 0.7486, 0.2953, 0.7316], ["O", 0.833, 0.4653, 0.4106], ["O", 0.7176, 0.9318, 0.8703], ["Ge", 0.7951, 0.1642, 0.7277], ["O", 0.3107, 0.644, 0.2127], ["Ge", 0.8588, 0.0149, 0.3083], ["O", 0.1547, 0.9381, 0.4925], ["Ti", 0.5114, 0.632, 0.5705], ["O", 0.6368, 0.5651, 0.3358], ["O", 0.0776, 0.2942, 0.5413], ["O", 0.7855, 0.6394, 0.6327], ["O", 0.7039, 0.1894, 0.4005], ["Ge", 0.493, 0.9136, 0.4474], ["Ge", 0.0982, 0.112, 0.7787], ["Ge", 0.1361, 0.0489, 0.3527], ["O", 0.9248, 0.5644, 0.3204], ["O", 0.0608, 0.4109, 0.3542], ["O", 0.2975, 0.3815, 0.6068], ["Ge", 0.8118, 0.0758, 0.8308], ["O", 0.6145, 0.3438, 0.6532], ["O", 0.0388, 0.5263, 0.7426], ["O", 0.7475, 0.8488, 0.2835], ["O", 0.456, 0.646, 0.7565], ["Ge", 0.5072, 0.4127, 0.4978], ["O", 0.5086, 0.5916, 0.2637], ["O", 0.8223, 0.5026, 0.5505], ["O", 0.7265, 0.778, 0.7075], ["O", 0.9709, 0.2512, 0.7445], ["Ge", 0.6548, 0.7527, 0.8591], ["Ge", 0.6882, 0.1639, 0.2647], ["Ge", 0.8717, 0.5218, 0.2594], ["O", 0.18, 0.2041, 0.3835], ["O", 0.0732, 0.7538, 0.588], ["O", 0.8269, 0.0198, 0.3709], ["O", 0.026, 0.5733, 0.2255], ["Ge", 0.9499, 0.1995, 0.5956], ["O", 0.7219, 0.3845, 0.9105], ["O", 0.2088, 0.4598, 0.8012], ["O", 0.4444, 0.41, 0.8197], ["O", 0.9863, 0.7325, 0.7974], ["Ge", 0.0778, 0.5785, 0.3455], ["O", 0.3308, 0.278, 0.5076], ["O", 0.2788, 0.0327, 0.3324], ["H", 0.3865, 0.306, 0.26], ["H", 0.3834, 0.6422, 0.2329], ["H", 0.5061, 0.0102, 0.217], ["H", 0.248, 0.9144, 0.2608], ["H", 0.7018, 0.4612, 0.9085], ["H", 0.0869, 0.7915, 0.8001], ["H", 0.7741, 0.7441, 0.9275], ["H", 0.951, 0.6666, 0.8246]]}, "definitions": "The barrier for holes is the channel's valence edge less the insulator's, and that for electrons is the insulator's conduction edge less the channel's. By our own rule, the glass's valence edge passes over one filled level for every 20 anions, which in oxides usually puts it 0.2 to 0.7 eV under the highest, and with nitrogen can put it further. Its conduction edge passes over up to as many empty levels that are spread over fewer than ten atoms.", "run_times": ["r²SCAN and HSE06 on the channel in our DFT code, 2 runs (3 to 12 atoms): 22 to 28 s each on 16 vCPUs (AMD EPYC, Intel Xeon).", "melt, quench and vibrations of the glass with PET-MAD, 6 runs (114 atoms): 1,868 to 2,656 s each on 4 vCPUs (AMD EPYC).", "r²SCAN relaxation of the glass in our DFT code, 6 runs (114 atoms): 169 to 753 s each on 16 vCPUs (AMD EPYC).", "levels of the glass in our DFT code, once with HSE06 and twice with dielectric-dependent PBE0, 6 runs (114 atoms): 479 to 889 s each on 16 vCPUs (AMD EPYC, Intel Xeon).", "melt and quench of the film with PET-MAD, 16 runs (135 atoms): 2,053 to 2,672 s each on 4 vCPUs (AMD EPYC).", "relaxation of the sheet on the film with PET-MAD and D3, 16 runs (171 atoms): 471 to 652 s each on 4 vCPUs (AMD EPYC).", "r²SCAN+rVV10 relaxation of the stack in our DFT code, 16 runs (171 atoms): 88 to 171 s each on 16 vCPUs (AMD EPYC, Intel Xeon)."]}